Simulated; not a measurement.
{"formula": "Ti3O3N2", "space_group": "Cmcm", "property": "point defect", "of": {"defect": "interstitial O"}, "method": {"name": "HSE06 supercell at one k-point, with the atoms held where r²SCAN left them after a search in PBEsol, and corrected for its size", "program": "VASP 6.6.1, with our DFT code for the band gap and the permittivities, and pydefect 0.10.1 for the correction", "known_error": "This sort of defect wasn't checked systematically, but donors' levels deeper than 0.1 eV were 0.3 eV from measured ones on average, and anion vacancies' 0.5 eV."}, "notes": ["Charges from +4 to −2 were calculated, in a supercell of 80 atoms whose images lie 9.7 Å apart. There, at one mean-value k-point, away from Γ, VASP relaxed 24 defect structures with PBEsol, and then, with r²SCAN, the best at each charge that the defect held. A relaxation stops, often at its first step in the second functional, once it is predicted to gain under 4 meV more in the first or 8 meV in the second, and that gain is counted. One that runs out of steps may have up to 50 meV left. The size correction (after Kumagai and Oba) uses a static permittivity of 22 to 58 by axis.", "Each charge's spin was chosen in PBEsol, at a k-point that splits degenerate levels, so a higher one may be the true one. Only its likeliest places were calculated, so a lower one may have been missed. Only the nearest neighbours are listed, so longer bonds may be left out.", "In such a compound of Ti, HSE06's gap may be too wide as well as too narrow, and the levels' depths err with it.", "The remaining notes are on the crystal's structure and ground state.", "The gap in r²SCAN is typically 20 to 30% too narrow, by our tests."], "caution": "Some of these results are doubtful; see the notes after them.", "structure": {"cell": {"a": 3.814, "b": 9.749, "c": 9.833}, "sites": [["Ti", "4c", 0, 0.1992, 0.25], ["Ti", "8f", 0, 0.1433, 0.5528], ["O", "4c", 0, 0.7511, 0.25], ["O", "8f", 0, 0.0449, 0.118], ["N", "8f", 0, 0.3071, 0.0772]], "relaxed_in": "r²SCAN", "starting_structure": "a calculated one from the Materials Project"}, "values": {"host_band_gap_eV": 2.73, "stable_charges": [4, 2, 0, -2], "further_charges_may_be_stable": true, "transition_levels": [{"charges": "+4/+2", "above_valence_band_eV": 0.74, "below_conduction_band_eV": 2.0}, {"charges": "+2/0", "above_valence_band_eV": 0.81, "below_conduction_band_eV": 1.92}, {"charges": "0/-2", "above_valence_band_eV": 1.65, "below_conduction_band_eV": 1.08}]}, "ground_state": {"method": "r²SCAN", "program": "our DFT code", "energy_above_hull_meV_per_atom": 14, "magnetic_order": "none"}, "notes_on_the_results": {"notes": ["VASP then ran HSE06 on seven of the defect's structures and on the perfect cell, with the atoms held. Those are the states that were stable in r²SCAN or might become so, and the hybrid hasn't tested any other charge. The valence-band top is the perfect cell's highest level, moved by r²SCAN's step from its k-point to the true top, and the gap of 2.7 eV is HSE06's by our DFT code.", "As the Fermi level rises through the gap, the defect's charge goes from +4 to +2, then 0, then −2. (+4/+2) lies 0.74 eV above the valence-band top and 2.00 eV below the conduction-band bottom. It takes more than one electron at once (negative U), and there the charge +3 lies 0.23 eV higher. (+2/0) lies 0.81 eV above the valence-band top and 1.92 eV below the conduction-band bottom. It takes more than one electron at once, but there the charge +1 lies 0.01 eV higher, so near that a negative U isn't shown. (0/−2) lies 1.65 eV above the valence-band top and 1.08 eV below the conduction-band bottom. It takes more than one electron at once (negative U), and there the charge −1 lies 1.15 eV higher.", "Counting from the valence-band top, the study from r²SCAN's energies, in the same gap, has (+4/+2) at 0.49 eV; (+2/0) at 0.70 eV; (0/−2) at 1.46 eV.", "At a charge of −2, it has 2 Ti at 1.86 Å. At a charge of 0, it has 1 N at 1.38 Å. At a charge of +2, with two unpaired electrons and 81% of the atoms' spin on one O and one N, it has 1 N at 1.26 Å. At a charge of +4, it has 1 N at 1.20 Å, and one N atom has moved 1.7 Å off its site.", "At a charge of +3, HSE06 leaves a force of 2.1 eV/Å, net of any in the perfect cell, on an atom of a localised state that misses being stable by 0.23 eV, so that state might gain up to some tenths of an eV by relaxing.", "Another form of this crystal is 4 meV per atom lower, so this one may be unstable to a distortion that this supercell can't hold."]}, "run_times": {"this_property": ["Our DFT code, r²SCAN single point (16 atoms, 48 k-points): 15 s on 4 vCPUs (Intel Xeon).", "Our DFT code, HSE06 single point with band energies (16 atoms, 81 k-points, bands at 3 k-points): 98 s on 16 vCPUs (AMD EPYC).", "Our DFT code, r²SCAN single point with band energies (16 atoms, 108 k-points, bands at 4 k-points): 11 s on 4 vCPUs (AMD EPYC).", "Our DFT code, r²SCAN DFPT Γ-point phonons, permittivity and Born charges with their ground state (16 atoms, 80 k-points, further k-points of its own for the field's response): 36 s on 16 vCPUs (AMD EPYC).", "pydefect, finite-size charge corrections, 33 runs: 2 to 5 s each on 4 vCPUs, summing to 88 s.", "Its runs, timed or not, include those on the perfect crystal, and the semilocal search for the defect's structures."]}}